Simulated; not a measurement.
{"title": "F₂ breaking its F–F bond, on bare 4H-SiC(11-20)", "sort": "an etchant's dissociation", "process": "chemical etching, by neutral molecules or atoms in a vacuum, with no ions, light or solvent", "equation": "the surface + F₂(g) → F (on 1 C) + F (on 1 Si)", "notation": "A star marks an atom that is bound to the rest of the solid, a dot a dangling bond, and (g) one molecule or atom in the gas.", "surface": "bare 4H-SiC(11-20).", "molecules": ["F₂, fluorine"], "series": [{"series": "A molecule breaks one of its bonds on a bare surface (the surface: bare 4H-SiC(11-20))", "what_changes": "the etchant", "here": "F₂"}, {"series": "A molecule breaks one of its bonds on a bare surface (the etchant: F₂)", "what_changes": "the surface and its site", "here": "bare 4H-SiC(11-20)"}], "method": {"slab": "The slab was cut from the bulk crystal, with 7 atomic layers and a bare, relaxed back. The lowest 3 are held. The best arrangements from annealing with the learned potential PET-MAD-S were at most 0.01 eV lower in DFT. For this record DFT relaxed all but the 48 held atoms of the slab's 112 (Si₅₆C₅₆), in a periodic cell of 10.65 by 10.07 Å at 90° (1.07 nm²) that is 25 Å high.", "dft": "Plane-wave PAW DFT, with a cutoff of 570 eV (around which the plane waves fade out), a 2×2 mesh of k-points shifted from Γ by 0.5 and 0.5 of a step, Gaussian smearing of 0.01 eV and a dipole correction. Each gas is one molecule in a box, at the same cutoff. Structures were converged on r²SCAN+rVV10's own forces, to 0.03 eV/Å unless a doubt says otherwise, by our optimiser, in which a learned potential only chooses the next point. Each energy is then a single point with a search for lower electronic states, magnetic ones included. The values in HSE06-D3(BJ), rev-vdW-DF2 and RPBE are such single points on r²SCAN+rVV10's structures, and not those methods' own minima or saddles. RPBE has no dispersion term, so can put a state that dispersion binds, as it does a large adsorbed molecule, far too high.", "search": "Paths were searched with the potential PET-MAD (PET-MAD-S 1.6, learned from r²SCAN without spin), with D3(BJ) added. From 6 choices of reacting atoms it relaxed 80 poses with the bonds half made, tried to climb from 16 of them to saddles, and drove the bonds from 10 other starts, and found 10 paths, repeats included. The choices were of these sorts: with only F drawn to Si; with F drawn to Si and F to C; with F drawn to Si and F to Si. One of the lowest paths was then tried in DFT. A lower path, or another reaction altogether, may exist. Any barrier between the gas and the path's start wasn't searched for in DFT. Beside those counts, a second search from 35 new starts, with another learned potential, offered DFT no further path. The lowest product was sought from poses of the whole gas, and then by 643 relaxations in another learned potential, with the fragments set down at random sites or as in like cases' products. DFT relaxed 3 of the forms that those searches gave. The times that are listed leave out those searches' runs on the potentials.", "zero_point_terms": "They are harmonic, from the vibrations of 4 atoms at and around the reacting bonds, with all the others held."}, "known_errors": ["This sort of step hasn't been checked against measurements. Where 17 saddles from the same search were set against experiments, mostly for small molecules on silicon and metals, r²SCAN+rVV10's energy from the gas was off by 0.38 eV on average (70% of their mean size), and too low in 16.", "In a random 44 steps with a whole barrier, a harder search from another seed moved that by a mean 0.04 eV (3%), and lowered no highest saddle by over 0.05 eV, but in two it found only a barrier 0.3 or 0.5 eV (5 or 48%) higher. Of eight with a partial or stray path, it lowered one by 1.05 eV (75% of those barriers' mean). Of 11 with no barrier, it gave a saddle in one. ", "Energies are electronic ones, extrapolated to no smearing, with no zero-point, thermal or entropy terms and no spin–orbit coupling. They hold for this slab and coverage, and the slab's size wasn't varied for this case."], "reacting_bonds": {"mechanism_searched": "One F–F bond parts. The halves were drawn towards open atoms of the surface, but are free to end anywhere, or to part further.", "site_and_mechanism": "with only F drawn to Si", "bonds_to_break": ["F113–F114"], "pairs_that_the_search_drew_together": ["Si97–F113"]}, "outcome": "No barrier was found along this path. DFT followed it downhill to the reacted state. It starts 0.12 eV below the reactants apart, with the gas's nearest atom 3.4 Å from one of the surface's. The lowest product found is 2 F (each on 1 Si), which leaves two unpaired electrons on the surface.", "values": [{"quantity": "barrier from the path's start to its end", "definition": "No saddle was found, in r²SCAN+rVV10. The other methods didn't test that.", "eV": {"r²SCAN+rVV10": 0.0}}, {"quantity": "reaction energy", "definition": "The energy of the path's end less that of the reactants apart. It's negative where the step releases energy. The product is the minimum in which this path ends, and may not be the lowest.", "eV": {"r²SCAN+rVV10": -6.98, "HSE06-D3(BJ)": -6.82, "rev-vdW-DF2": -6.68, "RPBE": -6.08}, "agreement": "The slab's 3 methods with dispersion agree on the sign, and span 0.30 eV, or 4% of r²SCAN+rVV10's value. RPBE, without dispersion, has the same sign as r²SCAN+rVV10.", "zero_point_term_to_add_eV": {"r²SCAN+rVV10": 0.07}}, {"quantity": "reaction energy to the lowest product found", "definition": "The energy of the same bond's splitting, to the lowest product of a separate search over sites and conformers, which a learned potential proposed and DFT relaxed. No path to that product was calculated. This case's series take this value. In it F113 is bonded to Si97; F114 is bonded to Si99.", "eV": {"r²SCAN+rVV10": -9.55, "HSE06-D3(BJ)": -9.18, "rev-vdW-DF2": -8.8, "RPBE": -8.25}, "agreement": "The slab's 3 methods with dispersion agree on the sign, and span 0.75 eV, or 8% of r²SCAN+rVV10's value. RPBE, without dispersion, has the same sign as r²SCAN+rVV10."}], "states": {"about": "All of these are r²SCAN+rVV10's, unless a key names another method. An atom's number is its place in the cell, and a bonded neighbour is any atom within about 1.3 times the sum of the covalent radii, which at a saddle can be a mere contact. Energies count from the surface before the step, with any arriving gas far away. A slab's gap and edges are those of the whole thin slab at its k-points, surface states and underside included, so they aren't the material's own. Those points omit Γ, so they can overstate even the slab's gap, and serve only to compare states. Where a molecule has no bound empty level, its LUMO is a state of its box. The dipole is the whole cell's, and is positive where its positive end is on top.", "in_order": [{"state": "the surface before the step", "is": "a minimum", "bonded_neighbours_Å": {"Si97": "C105 1.76, C112 1.77, C95 1.85"}, "bader_charges_e": {"Si97": 2.76}, "gap_eV": {"r²SCAN+rVV10": 1.4, "HSE06-D3(BJ)": 1.97}, "band_edges_from_the_vacuum_eV": {"r²SCAN+rVV10": {"highest_filled": -5.7, "lowest_empty": -4.3}, "HSE06-D3(BJ)": {"highest_filled": -6.03, "lowest_empty": -4.05}}, "dipole_e_Å": 0.0}, {"state": "the arriving gas", "is": "a molecule of F₂", "lengths_Å": {"F113–F114": 1.4}, "bonded_neighbours_Å": {"F113": "F114 1.40", "F114": "F113 1.40"}, "bader_charges_e": {"F113": 0.0, "F114": 0.0}, "homo_lumo_gap_eV": {"r²SCAN+rVV10": 4.73, "HSE06-D3(BJ)": 7.19}}, {"state": "the path's start", "is": "no minimum, but the point from which DFT's free relaxation began, as the potential's search placed it", "energy_eV": -0.12, "lengths_Å": {"F113–F114": 1.4, "Si97–F113": 3.36}}, {"state": "the path's end", "is": "a minimum", "energy_eV": -6.98, "lengths_Å": {"F113–F114": 2.49, "Si97–F113": 1.59}, "bonded_neighbours_Å": {"Si97": "F113 1.59, C105 1.81, C112 1.82, C95 1.96", "F113": "Si97 1.59", "F114": "C111 1.40"}, "bader_charges_e": {"Si97": 3.06, "F113": -0.88, "F114": -0.64, "sum over the atoms from the gas": -1.52}, "gap_eV": {"r²SCAN+rVV10": 0.95, "HSE06-D3(BJ)": 1.52}, "dipole_e_Å": -0.2, "other_bonds_since_the_reactants": "C111–F114 formed"}]}, "structures": {"about": "Positions in Å of the reacting groups and the atoms that hold them, with the vacuum along +z. The minima and saddles are r²SCAN+rVV10's. The slab is periodic in its plane, so two bonded atoms may be printed a cell apart.", "the path's start": "C95 6.22 10.70 13.75; Si97 5.16 9.95 15.06; C105 5.33 8.21 15.29; C111 8.91 10.75 15.20; C112 3.58 10.75 15.20; F113 5.65 10.50 18.35; F114 7.05 10.58 18.42", "the path's end": "C95 6.20 10.68 13.79; Si97 5.22 10.00 15.34; C105 5.30 8.19 15.28; C111 8.94 10.69 15.25; C112 3.57 10.74 15.17; F113 5.89 10.54 16.68; F114 8.34 10.19 16.42"}, "run_times": ["search for the step's paths with the learned potential PET-MAD and D3(BJ) (114 atoms): 857 s on 16 vCPUs (AMD EPYC).", "starts for a second search with the learned potential PET-MAD and D3(BJ) (114 atoms): 280 s on 8 vCPUs (AMD EPYC).", "searches for saddles and their ends with a learned potential, and not DFT (114 atoms): 17 s on one shared H100.", "r²SCAN+rVV10 relaxation, with the learned potential PET-MAD choosing the steps, 7 runs (112 to 114 atoms): 85 to 589 s each on 16 vCPUs (AMD EPYC 9755).", "r²SCAN+rVV10 single point, with a search for lower electronic states, 9 runs (112 to 114 atoms): 85 to 654 s each on 16 vCPUs (AMD EPYC, AMD EPYC 9755, Intel Xeon).", "r²SCAN+rVV10 relaxation of a molecule in the DFT code, with the learned potential PET-MAD choosing the steps (2 atoms): 16 s on 8 vCPUs (AMD EPYC).", "r²SCAN+rVV10 single point of a molecule in the DFT code, with a search for lower electronic states (2 atoms): 18 s on 8 vCPUs (AMD EPYC).", "r²SCAN+rVV10 search for saddles and their ends in the DFT code, with the learned potential PET-MAD choosing the steps (114 atoms): 161 s on 16 vCPUs (AMD EPYC).", "rev-vdW-DF2 single point, with a search for lower electronic states, 3 runs (112 to 114 atoms): 64 to 229 s each on 16 vCPUs (AMD EPYC, AMD EPYC 9755).", "RPBE single point, with a search for lower electronic states, 3 runs (112 to 114 atoms): 58 to 163 s each on 16 vCPUs (AMD EPYC 9755, Intel Xeon).", "HSE06-D3(BJ) single point, with a search for lower electronic states, 2 runs (114 atoms): 18 to 28 s each on one H100.", "rev-vdW-DF2 single point of a molecule in the DFT code, with a search for lower electronic states (2 atoms): 8 s on 8 vCPUs (AMD EPYC).", "RPBE single point of a molecule in the DFT code, with a search for lower electronic states (2 atoms): 5 s on 8 vCPUs (AMD EPYC).", "HSE06-D3(BJ) single point of a molecule in the DFT code, with a search for lower electronic states (2 atoms): 14 s on 8 vCPUs (AMD EPYC).", "HSE06-D3(BJ) single point, with a search for lower electronic states (112 atoms): 342 s on 16 vCPUs (AMD EPYC).", "r²SCAN+rVV10 force constants by finite differences in the DFT code, 2 runs (112 to 114 atoms): 207 to 429 s each on 16 vCPUs (AMD EPYC 9755).", "r²SCAN+rVV10 force constants by finite differences in the DFT code (2 atoms): 20 s on 8 vCPUs (AMD EPYC)."]}